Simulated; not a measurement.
{"series": "On β-ZrF₄(100) with one added ZrF₄ unit, TiCl₄ hands one Cl after another to one Zr atom", "what_changes": "the number that the atom has already", "about": "These values are gathered from the members' own records, and the series may have further members that aren't given here. A pair of members is compared in the methods that have both. The methods disagree on it if two put it in opposite orders, each by more than any stated margin, and it's otherwise too close to tell if one is within that margin. Signs are counted likewise. A percentage is null where the mean size is within the margin. Agreement between methods doesn't show that they're right.", "quantities": [{"quantity": "the largest rise on the whole way from the reactants to the products, any desorption included, in eV", "methods_and_checks": ["A model of a step in thermal atomic layer etching. Materials and reagents are varied systematically, so this pair needn't be a known or workable etch. A star marks what is bound to the surface. Each gas is the one written molecule, though some would condense or form dimers, as those of Al and Ga do strongly. Plane-wave PAW DFT on slabs in the DFT code, with no zero-point terms. A learned potential proposed the structures, r²SCAN+rVV10 converged them, and any other method is a single point on those. This sort missed our check against the temperatures at which chlorosilanes begin to exchange Cl for F on fluoride powders, which tests only an order. Over 14 cases, the path's highest point over the free reagent in r²SCAN+rVV10 put 16 of 22 like pairs (73%) in the measured order, where the mark was 75% and chance gives 50%. No other reagent or sort of surface was tested. Si(CH₃)₄, which doesn't react, lay above SiCl₄ on 5 of the 5 fluorides that have both values, where the mark was 5 of 6. No single step's measured barrier was found. RPBE has no dispersion term, so can put a state that dispersion binds, as it does a large adsorbed molecule, far too high. The methods' agreement is therefore also counted without it. A search with twice the effort and another seed led DFT to a highest saddle or a product over 0.1 eV lower in 8 of 28 repeated cases (by up to 1.19 eV), and to another sort of outcome in 3. On bare oxides alone, it found a lower one in 4 of 7. "], "members": [{"member": "0", "note": "F* + TiCl₄ → Cl* + TiFCl₃. Ti goes to a terminal F of the same Zr atom. The Ti–F bond is already made at the path's start, and its forming may have a barrier. In r²SCAN+rVV10 this path's own products lie 1.0 eV above the saddle. Its starting surface lies 0.1 eV above its lowest form. Its own record lists a doubt.", "r²SCAN+rVV10": 1.23, "HSE06-D3(BJ)": 1.06, "rev-vdW-DF2": 0.73, "RPBE": 1.07, "ωB97M-V": 1.21}, {"member": "1", "note": "F* + TiCl₄ → Cl* + TiFCl₃. Ti goes to a terminal F of the same Zr atom. The Ti–F bond is already made at the path's start, and its forming may have a barrier. In r²SCAN+rVV10 this path's own products lie 1.0 eV above the saddle. Its starting surface lies 0.1 eV above its lowest form. Its own record lists a doubt.", "r²SCAN+rVV10": 1.22, "HSE06-D3(BJ)": 1.06, "rev-vdW-DF2": 0.76, "RPBE": 1.11, "ωB97M-V": 1.2}, {"member": "2", "note": "F* + TiCl₄ → Cl* + TiFCl₃. Ti goes to a terminal F that isn't bonded to that Zr atom. The forms with several ligands are from one search alone. Other bonds changed too, so its value isn't this step's."}], "agreement": {"margin": 0.03, "all methods but RPBE": {"on_each_member's_sign": {"agree": 2, "disagree": 0}, "on_each_pair's_order": {"agree": 0, "disagree": 0, "too_close_to_tell": 1}}, "all methods": {"on_each_member's_sign": {"agree": 2, "disagree": 0}, "on_each_pair's_order": {"agree": 0, "disagree": 0, "too_close_to_tell": 1}}, "HSE06-D3(BJ) against r²SCAN+rVV10": {"on_each_member's_sign": {"agree": 2, "disagree": 0}, "on_each_pair's_order": {"agree": 0, "disagree": 0, "too_close_to_tell": 1}, "mean_difference": -0.165, "mean_absolute_difference_as_percent_of_the_mean_size": 13.5, "mean_absolute_difference_in_changes_between_members_as_percent_of_their_mean_size": null}, "rev-vdW-DF2 against r²SCAN+rVV10": {"on_each_member's_sign": {"agree": 2, "disagree": 0}, "on_each_pair's_order": {"agree": 0, "disagree": 0, "too_close_to_tell": 1}, "mean_difference": -0.48, "mean_absolute_difference_as_percent_of_the_mean_size": 39.2, "mean_absolute_difference_in_changes_between_members_as_percent_of_their_mean_size": null}, "ωB97M-V against r²SCAN+rVV10": {"on_each_member's_sign": {"agree": 2, "disagree": 0}, "on_each_pair's_order": {"agree": 0, "disagree": 0, "too_close_to_tell": 1}, "mean_difference": -0.02, "mean_absolute_difference_as_percent_of_the_mean_size": 1.6, "mean_absolute_difference_in_changes_between_members_as_percent_of_their_mean_size": null}, "RPBE against r²SCAN+rVV10": {"on_each_member's_sign": {"agree": 2, "disagree": 0}, "on_each_pair's_order": {"agree": 0, "disagree": 0, "too_close_to_tell": 1}, "mean_difference": -0.135, "mean_absolute_difference_as_percent_of_the_mean_size": 11.0, "mean_absolute_difference_in_changes_between_members_as_percent_of_their_mean_size": null}}}, {"quantity": "the adsorption energy, in eV", "methods_and_checks": ["A model of a step in thermal atomic layer etching. Materials and reagents are varied systematically, so this pair needn't be a known or workable etch. A star marks what is bound to the surface. Each gas is the one written molecule, though some would condense or form dimers, as those of Al and Ga do strongly. Plane-wave PAW DFT on slabs in the DFT code, with no zero-point terms. A learned potential proposed the structures, r²SCAN+rVV10 converged them, and any other method is a single point on those. This sort missed our check against the temperatures at which chlorosilanes begin to exchange Cl for F on fluoride powders, which tests only an order. Over 14 cases, the path's highest point over the free reagent in r²SCAN+rVV10 put 16 of 22 like pairs (73%) in the measured order, where the mark was 75% and chance gives 50%. No other reagent or sort of surface was tested. Si(CH₃)₄, which doesn't react, lay above SiCl₄ on 5 of the 5 fluorides that have both values, where the mark was 5 of 6. No single step's measured barrier was found. RPBE has no dispersion term, so can put a state that dispersion binds, as it does a large adsorbed molecule, far too high. The methods' agreement is therefore also counted without it. A search with twice the effort and another seed led DFT to a highest saddle or a product over 0.1 eV lower in 8 of 28 repeated cases (by up to 1.19 eV), and to another sort of outcome in 3. On bare oxides alone, it found a lower one in 4 of 7. "], "members": [{"member": "0", "note": "F* + TiCl₄ → Cl* + TiFCl₃. The gas is bound as an adduct, by its Ti to the surface's F. Its starting surface lies 0.1 eV above its lowest form. Its own record lists a doubt.", "r²SCAN+rVV10": -1.16, "HSE06-D3(BJ)": -1.0, "rev-vdW-DF2": -0.62, "RPBE": 1.02, "ωB97M-V": -1.15}, {"member": "1", "note": "F* + TiCl₄ → Cl* + TiFCl₃. The gas is bound as an adduct, by its Ti to the surface's F. Its starting surface lies 0.1 eV above its lowest form. Its own record lists a doubt.", "r²SCAN+rVV10": -1.15, "HSE06-D3(BJ)": -1.01, "rev-vdW-DF2": -0.63, "RPBE": 1.02, "ωB97M-V": -1.14}, {"member": "2", "note": "F* + TiCl₄ → Cl* + TiFCl₃. The gas is bound as an adduct, by its Ti to the surface's F. The forms with several ligands are from one search alone. Its own record lists a doubt.", "r²SCAN+rVV10": -0.93, "HSE06-D3(BJ)": -0.86, "rev-vdW-DF2": -0.53, "RPBE": 1.05, "ωB97M-V": -0.96}], "agreement": {"margin": 0.03, "all methods but RPBE": {"on_each_member's_sign": {"agree": 3, "disagree": 0}, "on_each_pair's_order": {"agree": 2, "disagree": 0, "too_close_to_tell": 1}}, "all methods": {"on_each_member's_sign": {"agree": 0, "disagree": 3}, "on_each_pair's_order": {"agree": 0, "disagree": 0, "too_close_to_tell": 3}}, "HSE06-D3(BJ) against r²SCAN+rVV10": {"on_each_member's_sign": {"agree": 3, "disagree": 0}, "on_each_pair's_order": {"agree": 2, "disagree": 0, "too_close_to_tell": 1}, "mean_difference": 0.123, "mean_absolute_difference_as_percent_of_the_mean_size": 11.4, "mean_absolute_difference_in_changes_between_members_as_percent_of_their_mean_size": 39.1}, "rev-vdW-DF2 against r²SCAN+rVV10": {"on_each_member's_sign": {"agree": 3, "disagree": 0}, "on_each_pair's_order": {"agree": 2, "disagree": 0, "too_close_to_tell": 1}, "mean_difference": 0.487, "mean_absolute_difference_as_percent_of_the_mean_size": 45.1, "mean_absolute_difference_in_changes_between_members_as_percent_of_their_mean_size": 60.9}, "ωB97M-V against r²SCAN+rVV10": {"on_each_member's_sign": {"agree": 3, "disagree": 0}, "on_each_pair's_order": {"agree": 2, "disagree": 0, "too_close_to_tell": 1}, "mean_difference": -0.00333, "mean_absolute_difference_as_percent_of_the_mean_size": 1.5, "mean_absolute_difference_in_changes_between_members_as_percent_of_their_mean_size": 17.4}, "RPBE against r²SCAN+rVV10": {"on_each_member's_sign": {"agree": 0, "disagree": 3}, "on_each_pair's_order": {"agree": 0, "disagree": 0, "too_close_to_tell": 3}, "mean_difference": 2.11, "mean_absolute_difference_as_percent_of_the_mean_size": 195.4, "mean_absolute_difference_in_changes_between_members_as_percent_of_their_mean_size": 87.0}}}, {"quantity": "the reaction energy, in eV", "methods_and_checks": ["A model of a step in thermal atomic layer etching. Materials and reagents are varied systematically, so this pair needn't be a known or workable etch. A star marks what is bound to the surface. Each gas is the one written molecule, though some would condense or form dimers, as those of Al and Ga do strongly. Plane-wave PAW DFT on slabs in the DFT code, with no zero-point terms. A learned potential proposed the structures, r²SCAN+rVV10 converged them, and any other method is a single point on those. This sort missed our check against the temperatures at which chlorosilanes begin to exchange Cl for F on fluoride powders, which tests only an order. Over 14 cases, the path's highest point over the free reagent in r²SCAN+rVV10 put 16 of 22 like pairs (73%) in the measured order, where the mark was 75% and chance gives 50%. No other reagent or sort of surface was tested. Si(CH₃)₄, which doesn't react, lay above SiCl₄ on 5 of the 5 fluorides that have both values, where the mark was 5 of 6. No single step's measured barrier was found. RPBE has no dispersion term, so can put a state that dispersion binds, as it does a large adsorbed molecule, far too high. The methods' agreement is therefore also counted without it. A search with twice the effort and another seed led DFT to a highest saddle or a product over 0.1 eV lower in 8 of 28 repeated cases (by up to 1.19 eV), and to another sort of outcome in 3. On bare oxides alone, it found a lower one in 4 of 7. "], "members": [{"member": "0", "note": "F* + TiCl₄ → Cl* + TiFCl₃. The surfaces before and after are each in the lowest form that was found with the ligand on that atom, and not the path's own. Any moves count from a rebuilt surface, 0.06 eV below the prepared one in r²SCAN+rVV10, in which the Zr atom has 6 F as neighbours. r²SCAN+rVV10 chose those forms, and in rev-vdW-DF2, RPBE and HSE06-D3(BJ) the path's own starting surface is lower, and in rev-vdW-DF2, RPBE and HSE06-D3(BJ) the path's own product is lower. Its own record lists a doubt.", "r²SCAN+rVV10": 0.04, "rev-vdW-DF2": 0.07, "RPBE": 0.08, "HSE06-D3(BJ)": 0.04, "ωB97M-V": 0.04}, {"member": "1", "note": "F* + TiCl₄ → Cl* + TiFCl₃. The surfaces before and after are each in the lowest form that was found with the ligand on that atom, and not the path's own. r²SCAN+rVV10 chose those forms, and in rev-vdW-DF2, RPBE and HSE06-D3(BJ) the path's own starting surface is lower. Its own record lists a doubt.", "r²SCAN+rVV10": 0.15, "rev-vdW-DF2": -0.02, "RPBE": -0.49, "HSE06-D3(BJ)": -0.02, "ωB97M-V": 0.14}, {"member": "2", "note": "F* + TiCl₄ → Cl* + TiFCl₃. The forms with several ligands are from one search alone. The surface after is in the lowest form that was found with the ligand on that atom, and not the path's own. Its own record lists a doubt.", "r²SCAN+rVV10": 0.07, "rev-vdW-DF2": 0.04, "RPBE": 0.06, "HSE06-D3(BJ)": 0.0, "ωB97M-V": 0.05}], "agreement": {"margin": 0.03, "all methods but RPBE": {"on_each_member's_sign": {"agree": 1, "disagree": 0, "too_close_to_tell": 2}, "on_each_pair's_order": {"agree": 0, "disagree": 2, "too_close_to_tell": 1}}, "all methods": {"on_each_member's_sign": {"agree": 1, "disagree": 1, "too_close_to_tell": 1}, "on_each_pair's_order": {"agree": 0, "disagree": 2, "too_close_to_tell": 1}}, "rev-vdW-DF2 against r²SCAN+rVV10": {"on_each_member's_sign": {"agree": 2, "disagree": 0, "too_close_to_tell": 1}, "on_each_pair's_order": {"agree": 0, "disagree": 2, "too_close_to_tell": 1}, "mean_difference": -0.0567, "mean_absolute_difference_as_percent_of_the_mean_size": 88.5, "mean_absolute_difference_in_changes_between_members_as_percent_of_their_mean_size": 181.8}, "HSE06-D3(BJ) against r²SCAN+rVV10": {"on_each_member's_sign": {"agree": 1, "disagree": 0, "too_close_to_tell": 2}, "on_each_pair's_order": {"agree": 0, "disagree": 1, "too_close_to_tell": 2}, "mean_difference": -0.08, "mean_absolute_difference_as_percent_of_the_mean_size": 92.3, "mean_absolute_difference_in_changes_between_members_as_percent_of_their_mean_size": 154.5}, "ωB97M-V against r²SCAN+rVV10": {"on_each_member's_sign": {"agree": 3, "disagree": 0}, "on_each_pair's_order": {"agree": 2, "disagree": 0, "too_close_to_tell": 1}, "mean_difference": -0.01, "mean_absolute_difference_as_percent_of_the_mean_size": 11.5, "mean_absolute_difference_in_changes_between_members_as_percent_of_their_mean_size": 18.2}, "RPBE against r²SCAN+rVV10": {"on_each_member's_sign": {"agree": 2, "disagree": 1}, "on_each_pair's_order": {"agree": 0, "disagree": 2, "too_close_to_tell": 1}, "mean_difference": -0.203, "mean_absolute_difference_as_percent_of_the_mean_size": 265.4, "mean_absolute_difference_in_changes_between_members_as_percent_of_their_mean_size": 618.2}}}]}